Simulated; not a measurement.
{"series": "The residual resistivity of Pd2Al3 (D513) with defects, about 6 for each 100 of all the crystal's sites", "what_changes": "the defect", "about": "These values are gathered from the members' own records, and the series may have further members that aren't given here. A pair of members is compared in the methods that have both. The methods disagree on it if two put it in opposite orders, each by more than any stated margin, and it's otherwise too close to tell if one is within that margin. Signs are counted likewise. A percentage is null where the mean size is within the margin. Agreement between methods doesn't show that they're right.", "quantities": [{"quantity": "the residual resistivity, in µΩ·cm", "methods_and_checks": ["The Kubo–Greenwood formula on plane-wave DFT in VASP, with our own extrapolation from an added scattering rate η to none, in three random supercells of about 200 sites, with their atoms at rest after relaxations by a learned potential and then PBEsol. The cells' scatter leaves a value unsure by several per cent or more, in all the methods alike, so close members' order is unsure. We didn't calculate whether a crystal would hold so much disorder. We compared about 680 of our results with about 3 defects for each 100 sites, in PBEsol, with the dilute limit by another method and program, which they needn't match exactly. In hosts with ample carriers, about 530 defects with no spin gave a median of 0.99 times that limit, with four fifths between 0.78 and 1.22 times, and all between 0.3 and 2.5. Another 70 weak scatterers, whose limit is under 5 µΩ·cm, gave 0.8 to 2.3 times, and 34 that were run with spin 0.2 to 1.9. In semimetals and other hosts with few carriers, 46 gave 0.1 to 3.3 times. That leaves out the cases that we call unresolved and ten whose guests lay in another place, and no larger amount was compared. The functionals share these errors, so their spread is no bound on them. This method narrowly passed its lab check on crystals. r²SCAN (or PBEsol, for three with moments) was off by a factor of 1.32 on average, where our limit for passing is 1.35, against the measured residual resistivities of 21 crystals with 2 to 26% of vacancies or solutes. It gave 0.6 to 1.3 times the measured value, but 3.5 times for one nitride whose perfect crystal is unstable. It put in the right order all ten pairs that differ only in amount, and whose measured values differ by over 20%. None had interstitials or exchanged atoms, and none was of NiAl, TiN, Ru, Mo, Rh or Ir."], "members": [{"member": "Al on sites of Pd", "r²SCAN": 48.4, "PBEsol": 45.7, "LDA": 45.9}, {"member": "Pd on sites of Al", "r²SCAN": 43.9, "PBEsol": 42.5, "LDA": 42.5}, {"member": "vacancies on sites of Al", "r²SCAN": 57.1, "PBEsol": 53.4, "LDA": 53.0}, {"member": "vacancies on sites of Pd", "note": "In r²SCAN, PBEsol and LDA the cells differ so much that the value is over 15% unsure.", "r²SCAN": 27.9, "PBEsol": 26.0, "LDA": 26.3}], "agreement": {"margin": 2.0, "all methods": {"on_each_member's_sign": {"agree": 4, "disagree": 0}, "on_each_pair's_order": {"agree": 6, "disagree": 0}}, "PBEsol against r²SCAN": {"on_each_member's_sign": {"agree": 4, "disagree": 0}, "on_each_pair's_order": {"agree": 6, "disagree": 0}, "mean_difference": -2.42, "mean_absolute_difference_as_percent_of_the_mean_size": 5.5, "mean_absolute_difference_in_changes_between_members_as_percent_of_their_mean_size": 8.4}, "LDA against r²SCAN": {"on_each_member's_sign": {"agree": 4, "disagree": 0}, "on_each_pair's_order": {"agree": 6, "disagree": 0}, "mean_difference": -2.4, "mean_absolute_difference_as_percent_of_the_mean_size": 5.4, "mean_absolute_difference_in_changes_between_members_as_percent_of_their_mean_size": 9.8}}}]}